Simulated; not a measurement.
{"formula": "La4Co3Ge8", "space_group": "Pmm2", "property": "magnetic ground state among collinear orders", "method": {"name": "r²SCAN", "program": "dft", "known_error": "On metals of V to Ni other than oxides and halides in our tests, it told rightly whether a magnet has a net moment or is an antiferromagnet in 82 of 96, made strong magnets' net moments 14% too large on average, and gave moments to 13 of 22 that have no magnetic order. Its competing phases and elements may have used any of our builds. Put on one zero, their energies agreed within 0.13 meV per atom in nine of ten, but about one magnetic run in fifty ended in another state."}, "notes": ["The moments are spins alone, and a site's is that within a sphere whose radius is about 0.4 of its atom's shortest bond.", "A label such as Co1 counts that element's sites, in the structure's order.", "r²SCAN puts the magnetic metals Cr, Fe and Co too low in energy beside many of their compounds, so one that has been made can seem unstable, most of all where that element is among its competing phases.", "Plain r²SCAN's moments in the antiferromagnetic metals that we tested were about right where the measured ones are large, but 1 to 2 μB too high where those are about 2 μB or less. Plain r²SCAN also gives moments, small or large, to many metals that have no magnetic order."], "caution": "Some of these results are doubtful; see the notes after them.", "structure": {"cell": {"a": 4.194, "b": 4.315, "c": 16.984}, "sites": [["La", "1a", 0, 0, 0], ["La", "1b", 0, 0.5, 0.4969], ["La", "1c", 0.5, 0, 0.778], ["La", "1d", 0.5, 0.5, 0.2851], ["Co", "1a", 0, 0, 0.2031], ["Co", "1b", 0, 0.5, 0.7053], ["Co", "1c", 0.5, 0, 0.5709], ["Ge", "1a", 0, 0, 0.3439], ["Ge", "1a", 0, 0, 0.637], ["Ge", "1b", 0, 0.5, 0.1379], ["Ge", "1b", 0, 0.5, 0.8428], ["Ge", "1c", 0.5, 0, 0.1388], ["Ge", "1c", 0.5, 0, 0.4345], ["Ge", "1d", 0.5, 0.5, 0.6369], ["Ge", "1d", 0.5, 0.5, 0.9318]], "relaxed_in": "r²SCAN", "starting_structure": "a guess, made by putting other elements into another crystal's structure, and relaxing or resizing it with learned potentials"}, "values": {"magnetic_order": "antiferromagnetic", "kind_of_order_is_decided_in_this_method": true, "net_moment_μB_per_formula_unit": 0.0, "site_moments_μB": {"Co1": [1.09, -1.09], "Co2": [0.7, -0.7]}, "list_of_orders": [{"order": "spins opposed in none of the Co1–Co1 pairs at 4.21 Å and all at 4.31 Å (1.1 μB on only half of the Co)", "energy_meV_per_magnetic_atom": -8.8}, {"order": "the ground state's order (spins opposed in all of the Co1–Co1 pairs at 4.21 Å, all of the Co2–Co2 pairs at 4.21 Å, none of the Co1–Co1 pairs at 4.31 Å and all of the Co1–Co2 pairs at 8.70 Å)", "energy_meV_per_magnetic_atom": -7.8}, {"order": "spins opposed in all of the Co1–Co1 pairs at 4.21 Å, all of the Co2–Co2 pairs at 4.21 Å, none of the Co1–Co1 pairs at 4.31 Å and none of the Co1–Co2 pairs at 8.70 Å", "energy_meV_per_magnetic_atom": -6.5}, {"order": "parallel spins (1.0 μB on only half of the Co)", "energy_meV_per_magnetic_atom": 0}]}, "ground_state": {"method": "r²SCAN", "program": "dft", "energy_above_hull_meV_per_atom": 26}, "notes_on_the_results": {"notes": ["By their coarse meshes of k-points, the list's energies can be several meV off.", "Spins are opposed in all of the Co1–Co1 pairs at 4.19 Å and in all of the Co2–Co2 pairs at 4.19 Å. The spins form (101) layers 2.0 Å apart, two up and two down.", "This is the lowest state found from ten collinear starts. The list's distances and energies, per magnetic atom, are from rougher runs with fewer k-points, on the structure relaxed from parallel spins. With the two compared states relaxed and with the full k-points, this state lies 13.9 meV per magnetic atom below parallel spins. The order that is lowest in the list ends 4.9 meV per magnetic atom above this one. The list leaves out further states, from +0.6 up. The atoms that count as magnetic here are 2/3 of the Co."]}}